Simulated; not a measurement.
{"formula": "MnNbOF5·4H2O", "space_group": "P2_1", "property": "Bader charges", "method": {"name": "r²SCAN+U+rVV10 (U = 1.7 eV on Mn), with Bader's analysis of the density", "program": "our DFT code", "known_error": "In our tests on over 100 crystals, our DFT code's and VASP's mean charges of an element differed by 0.01 e in the median, and by about 0.3 e at most, in perchlorates, where our DFT code's match a calculation with all the electrons."}, "notes": ["Sites are numbered by element in the order of the structure's list, and are given only where an element's atoms differ by 0.05 e or more.", "A Bader charge is not an oxidation state: in a salt it's usually smaller, and in an alloy it also counts how the atoms share the space.", "Our own script averages the atoms' charges, and gives any maximum of the density on a bond between two like atoms of a non-metal or metalloid to those atoms.", "The remaining notes are on the crystal's structure and ground state.", "In our tests on oxides of divalent Mn or Ni, the gap in r²SCAN with a U was mostly too narrow, by up to 1.8 eV.", "r²SCAN+U+rVV10 can choose the wrong magnetic order, or give one to a crystal that really has none."], "structure": {"cell": {"a": 5.398, "b": 10.329, "c": 7.482, "beta": 108.03}, "sites": [["Mn", "2a", -0.0064, 0.0006, 0.2511], ["Nb", "2a", 0.4914, 0.5026, 0.2309], ["O", "2a", 0.0972, 0.6684, 0.6046], ["O", "2a", 0.108, 0.829, 0.1231], ["O", "2a", 0.278, 0.3652, 0.6804], ["O", "2a", 0.2705, 0.1314, 0.1795], ["O", "2a", 0.2727, 0.5457, 0.0126], ["H", "2a", 0.2002, 0.6545, 0.5202], ["H", "2a", 0.1954, 0.8413, 0.0285], ["H", "2a", 0.189, 0.736, 0.6903], ["H", "2a", 0.2234, 0.7727, 0.2164], ["H", "2a", 0.2343, 0.2767, 0.7025], ["H", "2a", 0.2653, 0.2183, 0.2281], ["H", "2a", 0.2368, 0.1426, 0.0452], ["H", "2a", 0.2785, 0.366, 0.5506], ["F", "2a", 0.219, 0.1077, 0.7901], ["F", "2a", 0.2623, 0.9442, 0.5091], ["F", "2a", 0.2541, 0.3844, 0.3034], ["F", "2a", 0.359, 0.8524, 0.8587], ["F", "2a", 0.3989, 0.6433, 0.3739]], "relaxed_in": "r²SCAN+U+rVV10 (U = 1.7 eV on Mn)", "starting_structure": "a calculated one from the Materials Project"}, "values": {"mean_charges_e": {"Mn": 1.63, "Nb": 3.01, "O": -1.2, "H": 0.63, "F": -0.74}, "charges_of_unlike_sites_e": {"O1": -1.25, "O2": -1.25, "O3": -1.23, "O4": -1.23, "O5": -1.05, "F1": -0.72, "F2": -0.79, "F3": -0.73, "F4": -0.73, "F5": -0.73}, "mean_basin_volumes_Å3": {"Mn": 10.1, "Nb": 9.0, "O": 17.5, "H": 1.9, "F": 15.4}}, "ground_state": {"method": "r²SCAN+U+rVV10", "program": "our DFT code", "energy_above_hull_meV_per_atom": 0, "magnetic_order": "antiferromagnetic"}, "run_times": {"this_property": ["Our DFT code, r²SCAN+U+rVV10 single point with Bader charges (80 atoms, 54 k-points, spin-polarised): 4.3 min on 16 vCPUs (Intel Xeon)."]}}